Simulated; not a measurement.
{"formula": "CaLaRh4Ge4", "space_group": "P4/mmm", "property": "plasma frequency and Fermi velocity", "method": {"name": "r²SCAN", "program": "The DFT code and BoltzTraP2 26.3.1", "known_error": "In our tests on 28 metals, its plasma frequencies missed the measured ones by 13% in the median and were mostly too high, most of all in the magnets Fe and FeSn, at 1.7 and 2.6 times the measured."}, "notes": ["BoltzTraP2 interpolated the bands from 1768 irreducible k-points. The sums over the Fermi surface are at 300 K, without spin–orbit coupling. The plasma frequency is Drude's, unscreened. All electrons are taken to have one mean free path λ, which isn't calculated. Correlations that make electrons heavier are left out."], "values": {"plasma_frequency_eV": 3.8, "rms_fermi_velocity_1e5_m_per_s": 4.73, "resistivity_times_mean_free_path_1e-16_ohm_m2": 17.5, "lowest_plasma_frequency_eV": 3.28, "highest_plasma_frequency_eV": 4.68, "resistivity_times_mean_free_path_along_best_axis_1e-16_ohm_m2": 12.6, "resistivity_times_mean_free_path_along_worst_axis_1e-16_ohm_m2": 21.7}, "structure": {"cell": {"a": 4.166, "c": 10.524}, "sites": [["Ca", "1a", 0, 0, 0], ["La", "1d", 0.5, 0.5, 0.5], ["Rh", "4i", 0, 0.5, 0.2468], ["Ge", "2g", 0, 0, 0.3683], ["Ge", "2h", 0.5, 0.5, 0.1231]], "relaxed_in": "r²SCAN", "starting_structure": "a calculated one, made by putting other elements into a structure from the Materials Project or the Crystallography Open Database and relaxing it with the learned potential PET-OMat"}, "ground_state": {"method": "r²SCAN", "program": "dft", "energy_above_hull_meV_per_atom": 7, "magnetic_order": "none"}, "notes_on_the_results": {"notes": ["The plasma frequency is 3.28 eV in the ab plane and 4.68 along c, with a root mean square of 3.80. On their own k-mesh, these sums have 0.45 states per eV and atom at the Fermi level.", "The resistivity times λ is 21.7 × 10⁻¹⁶ Ω m² in the ab plane and 12.6 along c, with a harmonic mean of 17.5."]}, "run_times": {"this_property": ["r²SCAN single point with band energies (10 atoms, 256 k-points, bands at 50 k-points): 20 s on 4 vCPUs (AMD EPYC).", "r²SCAN single point with band energies, 9 runs (10 atoms, 256 k-points): from 10 s (bands at 276 k-points) to 26 s (bands at 884 k-points) on 16 vCPUs (AMD EPYC), summing to 2.7 min.", "BoltzTraP2, band interpolation and Boltzmann transport, 5 runs (10 atoms, 7 bands): from 4 s (50 irreducible k-points) to 25 s (1,768 irreducible k-points) on 4 vCPUs (AMD EPYC), summing to 46 s.", "Together these used 48 vCPU-minutes."]}}